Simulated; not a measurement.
{"material": "amorphous SiO₂/largely crystalline HfO₂ with an oxide layer of 50% B and 50% Mo", "family": "dipole layers between amorphous silica and largely crystalline hafnia", "design": {"dopant": "Mo", "codopant": "B", "share": 50}, "added_cations_1e14_per_cm2": {"B": 3.63, "Mo": 3.63}, "method": "Learned potentials made this structure. NEP89 quenched the two films, and PET-MAD relaxed them, and then, with every mass set to 25 u, melted the middle of the stack at 5000 K, held it at 3200 K for 4.5 ps, cooled it to 1400 K in 9 ps and then to 100 K, and relaxed it. r²SCAN at 500 eV (PAW, Γ point, dipole correction) then relaxed it for up to 12 steps, towards 0.12 eV/Å. Atoms tagged 0 stayed where the potentials put them, and those tagged 2 moved as one body. The undoped stacks' and crystalline oxides' values were calculated beforehand in the DFT code, with the same PAW files. A threshold shift is the vacuum step of a blank, which is the same stack with a layer of HfO₂, less this stack's.", "check_against_measurements": "This method missed its check: for six elements, differences between mean shifts were 0.32 V off, where 0.25 was allowed and predicting no change gives 0.44. That supports a large change's direction, and not its size. The other quantities are unchecked. No measured shift was compared for B. No measured shift was compared for Mo.", "limits": "There is no silicon channel, gate metal or fixed charge, and the layer was put at the interface by hand. The potentials have no explicit long-range electrostatics. PET-MAD's energies favour large dipoles more than r²SCAN's do, so it probably exaggerates differences between layers. The slab's free faces can set its gap. The melt's height is fixed by an assumed volume for each oxide, which the added thickness mostly repeats.", "note": "This is one small glass. Its step scatters from glass to glass by 0.6 to 1.2 V, depending on the layer, so only the mean of many is a prediction. A state's shares are as the DFT code divides it among the atoms, and another division would give other shares.", "zero_of_the_shifts": "The blank only adds HfO₂ to HfO₂, which should shift nothing, yet its vacuum step lies 0.26 ± 0.05 V from that of the stack with no layer, for an unknown cause. So the zero of these shifts is unsure by about that much, and those from the blank were mostly more negative than the measured ones. This layer's mean shift is negative from the blank and positive from the stack with no layer, so the calculation doesn't show which way it moves a threshold.", "threshold_shift_of_all_cells_V": {"mean": -0.224, "standard_error": 0.072, "cells": 122, "mean_from_the_stack_with_no_layer": 0.048}, "r2SCAN": {"vacuum_step_hafnia_less_silica_eV": -0.326, "slab_gap_eV": 1.792, "highest_filled_state_shares": {"O": 0.94, "Si": 0.0, "Hf": 0.04, "B": 0.02, "Mo": 0.0}, "lowest_empty_state_shares": {"O": 0.43, "Si": 0.02, "Hf": 0.0, "B": 0.0, "Mo": 0.55}, "threshold_shift_V": -1.499, "largest_force_left_eV_per_angstrom": 0.052, "dopants": {"B": {"effective_coordination_number": 3.15, "oxygen_bond_angstrom": 1.394, "share_of_its_oxygens_on_Si": 0.17, "share_of_its_oxygens_on_Hf": 0.5}, "Mo": {"effective_coordination_number": 3.79, "oxygen_bond_angstrom": 1.773, "share_of_its_oxygens_on_Si": 0.33, "share_of_its_oxygens_on_Hf": 0.22}}, "Si_O_Si_bridges": 44, "oxygens_on_one_Si": 8, "O_O_bonds": 0}, "structure_from_the_learned_potentials": {"cell_angstrom": [10.5, 10.5, 30.0], "elements": "O Si O O O O O O Si Si O O O Si O O O Si O O Si O O O Si Si O Si Si Si Si O O O O O O Si Si O Si O Si O O O O O Si Si O O O Si O O O Si O O Si O Si O O Si Si O O O O O Hf O O O Hf O O O O O O O O O Hf O Hf O O O O O O O Hf O O O O O Hf O Hf O O O Hf O Hf Hf Hf O O O Hf O Hf Hf O O O Hf Hf O Hf O Hf O O Hf O O O Hf O Hf Hf Hf O Hf O O O O B O Mo B Mo B O O O O B O O O O Mo O O Mo O O O O O", "tags": "11000011000111110101000110110001100010001001010111000100100101010110100021211122221122221212212211122111121222221212111121122122212211111212211111111111111111111111111111", "positions_angstrom": [[9.372, 3.195, 12.193], [0.848, 1.079, 9.55], [7.84, 9.416, 5.94], [8.157, 5.403, 7.729], [1.144, 0.239, 6.186], [3.814, 4.537, 5.927], [7.109, 9.114, 10.509], [6.566, 0.986, 10.067], [5.002, 1.686, 6.462], [2.759, 5.348, 6.89], [5.724, 2.92, 5.716], [1.308, 6.365, 10.778], [4.486, 9.804, 10.169], [3.192, 10.06, 11.101], [6.903, 4.364, 11.856], [6.006, 9.758, 13.226], [7.448, 3.324, 9.238], [8.524, 4.498, 11.754], [1.737, 1.59, 8.309], [2.717, 8.599, 11.776], [8.158, 5.497, 6.101], [0.932, 2.723, 5.988], [3.029, 6.828, 6.308], [9.036, 4.934, 10.243], [9.033, 7.034, 13.4], [9.995, 9.21, 8.992], [9.709, 8.74, 10.517], [0.392, 2.627, 12.137], [6.322, 9.556, 6.506], [4.019, 7.942, 6.924], [8.679, 4.283, 8.779], [5.167, 5.66, 10.337], [8.987, 5.519, 12.916], [1.177, 5.092, 6.788], [6.14, 9.698, 8.124], [0.122, 8.522, 5.944], [0.373, 1.301, 13.063], [4.744, 5.787, 8.786], [5.435, 4.437, 6.171], [9.903, 0.354, 9.042], [5.367, 4.352, 11.325], [5.652, 0.36, 5.845], [0.051, 3.935, 6.566], [4.254, 4.29, 12.502], [9.838, 3.474, 7.961], [5.099, 3.09, 10.348], [8.956, 8.503, 7.98], [8.633, 7.333, 14.901], [9.62, 0.465, 13.693], [6.154, 2.366, 9.358], [4.578, 7.365, 8.36], [5.369, 8.294, 6.092], [9.338, 4.465, 5.612], [8.404, 9.122, 11.467], [8.583, 6.984, 5.701], [2.973, 9.179, 6.833], [0.592, 2.293, 10.563], [1.333, 9.26, 6.79], [5.412, 1.902, 8.007], [1.609, 3.605, 12.628], [9.041, 8.372, 6.358], [8.77, 10.397, 12.409], [1.845, 1.586, 6.689], [8.11, 7.869, 12.414], [5.596, 4.886, 7.733], [2.872, 4.332, 13.364], [6.044, 10.002, 9.701], [3.397, 1.702, 6.279], [0.127, 7.493, 13.081], [3.217, 5.222, 8.472], [0.969, 8.95, 8.347], [6.674, 5.241, 5.472], [6.522, 7.675, 24.102], [3.92, 0.684, 18.989], [10.478, 5.936, 24.475], [9.683, 5.924, 20.833], [8.002, 9.408, 19.114], [9.33, 2.351, 20.792], [2.42, 9.433, 24.522], [5.225, 9.424, 24.471], [2.738, 4.177, 22.698], [0.019, 4.188, 22.512], [4.088, 9.345, 20.822], [5.916, 7.517, 15.901], [2.421, 5.927, 24.516], [7.994, 0.678, 22.711], [6.52, 0.676, 24.098], [7.666, 9.429, 24.528], [0.164, 4.033, 20.425], [0.025, 0.679, 22.515], [3.612, 0.528, 12.335], [10.47, 2.44, 24.466], [2.744, 0.678, 22.707], [2.421, 9.824, 14.73], [5.275, 7.669, 22.513], [7.997, 7.682, 22.717], [2.908, 9.331, 19.117], [4.227, 4.112, 18.893], [5.765, 1.927, 13.637], [5.268, 4.174, 22.506], [2.414, 2.432, 24.517], [9.499, 0.597, 18.754], [5.478, 0.704, 20.358], [6.621, 2.406, 20.582], [2.853, 2.53, 19.047], [0.027, 7.694, 22.522], [1.308, 0.935, 18.538], [7.991, 4.184, 22.705], [3.859, 5.926, 22.989], [7.662, 2.429, 24.517], [9.109, 5.932, 23.001], [1.271, 4.181, 24.095], [3.117, 5.893, 18.756], [5.274, 0.671, 22.51], [1.42, 2.367, 20.596], [5.224, 5.92, 24.467], [5.503, 7.63, 20.342], [2.708, 2.98, 17.057], [0.168, 7.827, 20.391], [8.156, 5.856, 19.168], [5.219, 2.427, 24.464], [6.913, 0.651, 18.863], [4.185, 7.742, 18.763], [1.276, 7.682, 24.105], [1.271, 0.681, 24.1], [4.126, 5.962, 20.773], [3.86, 9.428, 22.994], [7.666, 5.925, 24.526], [9.104, 2.433, 22.992], [8.291, 2.219, 16.947], [10.476, 9.44, 24.486], [3.855, 2.428, 22.987], [4.118, 2.451, 20.851], [6.861, 7.636, 18.692], [9.347, 9.497, 20.838], [8.01, 2.475, 18.942], [8.79, 1.338, 14.762], [6.516, 4.176, 24.093], [0.239, 0.737, 20.423], [9.113, 9.432, 23.006], [2.745, 7.68, 22.71], [5.54, 4.152, 20.392], [1.746, 4.549, 19.388], [9.316, 7.681, 18.997], [2.79, 9.53, 16.933], [1.729, 7.381, 19.229], [2.882, 4.093, 16.314], [0.974, 7.54, 15.797], [1.664, 7.164, 12.192], [0.129, 0.549, 17.794], [0.95, 9.201, 15.861], [3.326, 10.006, 15.768], [6.914, 4.182, 18.843], [10.246, 9.681, 14.519], [3.006, 3.937, 14.885], [2.948, 5.356, 16.834], [9.108, 1.581, 16.114], [4.506, 0.128, 15.525], [1.393, 9.556, 20.468], [0.312, 9.53, 17.516], [10.377, 1.121, 16.519], [7.513, 7.551, 16.436], [8.045, 5.986, 17.116], [2.516, 5.988, 13.247], [4.934, 0.472, 13.701], [6.6, 9.371, 20.597], [7.994, 9.192, 16.983], [1.855, 0.068, 10.371], [6.737, 5.951, 20.65], [9.398, 4.138, 18.923]]}, "structure_after_r2SCAN": {"cell_angstrom": [10.5, 10.5, 30.0], "elements": "O Si O O O O O O Si Si O O O Si O O O Si O O Si O O O Si Si O Si Si Si Si O O O O O O Si Si O Si O Si O O O O O Si Si O O O Si O O O Si O O Si O Si O O Si Si O O O O O Hf O O O Hf O O O O O O O O O Hf O Hf O O O O O O O Hf O O O O O Hf O Hf O O O Hf O Hf Hf Hf O O O Hf O Hf Hf O O O Hf Hf O Hf O Hf O O Hf O O O Hf O Hf Hf Hf O Hf O O O O B O Mo B Mo B O O O O B O O O O Mo O O Mo O O O O O", "tags": "11000011000111110101000110110001100010001001010111000100100101010110100021211122221122221212212211122111121222221212111121122122212211111212211111111111111111111111111111", "positions_angstrom": [[9.327, 3.138, 12.136], [0.841, 1.08, 9.54], [7.84, 9.416, 5.94], [8.157, 5.403, 7.729], [1.144, 0.239, 6.186], [3.814, 4.537, 5.927], [7.086, 9.066, 10.477], [6.588, 0.97, 10.056], [5.002, 1.686, 6.462], [2.759, 5.348, 6.89], [5.724, 2.92, 5.716], [1.402, 6.337, 10.661], [4.468, 9.824, 10.135], [3.18, 10.071, 11.087], [6.893, 4.35, 11.828], [5.985, 9.774, 13.101], [7.448, 3.324, 9.238], [8.51, 4.468, 11.738], [1.737, 1.59, 8.309], [2.738, 8.592, 11.723], [8.158, 5.497, 6.101], [0.932, 2.723, 5.988], [3.029, 6.828, 6.308], [9.035, 4.936, 10.236], [9.052, 6.983, 13.358], [9.995, 9.21, 8.992], [9.702, 8.681, 10.482], [0.363, 2.63, 12.057], [6.322, 9.556, 6.506], [4.019, 7.942, 6.924], [8.679, 4.283, 8.779], [5.169, 5.657, 10.327], [8.992, 5.457, 12.91], [1.177, 5.092, 6.788], [6.14, 9.698, 8.124], [0.122, 8.522, 5.944], [0.414, 1.276, 12.93], [4.744, 5.787, 8.786], [5.435, 4.437, 6.171], [9.903, 0.354, 9.042], [5.367, 4.334, 11.294], [5.652, 0.36, 5.845], [0.051, 3.935, 6.566], [4.232, 4.246, 12.428], [9.838, 3.474, 7.961], [5.099, 3.079, 10.313], [8.956, 8.503, 7.98], [8.739, 7.313, 14.859], [9.683, 0.401, 13.549], [6.167, 2.35, 9.354], [4.578, 7.365, 8.36], [5.369, 8.294, 6.092], [9.338, 4.465, 5.612], [8.387, 9.051, 11.425], [8.583, 6.984, 5.701], [2.973, 9.179, 6.833], [0.565, 2.335, 10.481], [1.333, 9.26, 6.79], [5.412, 1.902, 8.007], [1.548, 3.657, 12.499], [9.041, 8.372, 6.358], [8.784, 10.351, 12.298], [1.845, 1.586, 6.689], [8.103, 7.796, 12.368], [5.596, 4.886, 7.733], [2.84, 4.303, 13.252], [6.035, 9.993, 9.702], [3.397, 1.702, 6.279], [0.127, 7.416, 12.906], [3.217, 5.222, 8.472], [0.969, 8.95, 8.347], [6.674, 5.241, 5.472], [6.551, 7.492, 23.851], [3.953, 0.508, 18.752], [10.507, 5.754, 24.224], [9.7, 5.746, 20.564], [8.022, 9.257, 18.864], [9.354, 2.164, 20.543], [2.449, 9.25, 24.272], [5.254, 9.241, 24.221], [2.768, 3.994, 22.448], [0.048, 4.005, 22.261], [4.114, 9.176, 20.584], [5.93, 7.418, 15.563], [2.45, 5.744, 24.265], [8.024, 0.495, 22.46], [6.55, 0.493, 23.848], [7.696, 9.246, 24.277], [0.177, 3.855, 20.183], [0.054, 0.497, 22.264], [3.606, 0.571, 12.284], [10.5, 2.257, 24.215], [2.773, 0.495, 22.456], [2.566, 9.656, 14.521], [5.304, 7.487, 22.262], [8.026, 7.5, 22.466], [2.918, 9.163, 18.914], [4.246, 3.938, 18.646], [5.777, 1.919, 13.585], [5.297, 3.991, 22.255], [2.444, 2.249, 24.266], [9.533, 0.419, 18.503], [5.501, 0.531, 20.125], [6.638, 2.238, 20.368], [2.885, 2.343, 18.828], [0.056, 7.511, 22.272], [1.361, 0.656, 18.298], [8.02, 4.001, 22.454], [3.888, 5.744, 22.738], [7.691, 2.246, 24.266], [9.138, 5.75, 22.75], [1.3, 3.998, 23.844], [3.121, 5.733, 18.551], [5.303, 0.488, 22.26], [1.428, 2.179, 20.315], [5.253, 5.737, 24.216], [5.521, 7.463, 20.1], [2.642, 2.819, 16.87], [0.161, 7.64, 20.134], [8.184, 5.654, 18.88], [5.249, 2.245, 24.213], [6.932, 0.493, 18.647], [4.2, 7.576, 18.533], [1.306, 7.5, 23.854], [1.3, 0.498, 23.849], [4.152, 5.786, 20.525], [3.889, 9.245, 22.743], [7.696, 5.742, 24.275], [9.133, 2.25, 22.741], [8.272, 2.094, 16.75], [10.506, 9.258, 24.235], [3.884, 2.245, 22.736], [4.141, 2.278, 20.601], [6.86, 7.492, 18.38], [9.367, 9.314, 20.575], [8.031, 2.298, 18.745], [8.813, 1.241, 14.596], [6.546, 3.994, 23.843], [0.264, 0.536, 20.179], [9.142, 9.25, 22.755], [2.774, 7.497, 22.459], [5.558, 3.985, 20.146], [1.77, 4.412, 19.212], [9.321, 7.508, 18.712], [2.806, 9.33, 16.733], [1.729, 7.235, 18.97], [2.835, 3.937, 16.142], [1.088, 7.339, 15.479], [1.7, 7.13, 12.092], [0.159, 0.395, 17.541], [1.054, 9.0, 15.6], [3.394, 9.862, 15.616], [6.937, 3.996, 18.616], [10.374, 9.609, 14.291], [2.965, 3.778, 14.726], [2.909, 5.201, 16.64], [9.134, 1.497, 15.94], [4.54, 0.069, 15.473], [1.408, 9.361, 20.265], [0.254, 9.366, 17.154], [10.417, 1.086, 16.334], [7.442, 7.44, 16.311], [7.948, 5.798, 16.854], [2.546, 5.969, 13.17], [4.932, 0.473, 13.648], [6.625, 9.184, 20.343], [7.919, 9.119, 16.765], [1.833, 0.069, 10.365], [6.764, 5.804, 20.36], [9.431, 3.96, 18.661]]}, "run_times": ["melt and quench of 2 cells with the learned potential PET-MAD, 64 runs (170 atoms): 2,168 to 5,358 s each on 4 vCPUs (AMD EPYC, Intel Xeon).", "r²SCAN relaxation, 128 runs (170 atoms): 112 to 1,341 s each on 16 vCPUs (AMD EPYC, Intel Xeon).", "HSE06 single point, 4 runs (170 atoms): 652 to 922 s each on 16 vCPUs (AMD EPYC, Intel Xeon)."]}